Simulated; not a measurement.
{"material": "amorphous Ta₆₇Bi₂₁Al₆W₆ oxide", "family": "optical oxide films and glasses", "design": {"base": "Ta", "second": "Al", "second_percent": 6, "third": "W", "third_percent": 6, "fourth": "Bi", "fourth_percent": 21}, "nominal_atomic_percent": {"Al": 1.84, "Bi": 6.44, "O": 69.33, "Ta": 20.55, "W": 1.84}, "method": "One cell of this glass, which learned potentials quenched from the melt and DFT then relaxed. One cell's values scatter about the glass's. Springs kept the hot anions from pairing. So fast a quench leaves more disorder than a real glass has, and the composition may really crystallise or unmix. VASP then calculated the cells in r²SCAN+rVV10 at one k-point, without spin. A cell counts as relaxed if no force is over 0.15 eV/Å. A learned potential proposes how the ions follow a strain or a field, and directions in which it slides are pinned. That can leave one cell's modulus a fifth too high. The moduli are Voigt's averages, an upper bound. Neighbours are counted within 1.32 times the cation's usual distance to its three nearest anions, and their means are over the cations. The mean bond length averages each kind of bond's median. The formation energy is from the elements' crystals and molecules, whose runs had their own cutoff and k-meshes, with no correction. The electrons' responses are plain r²SCAN's. ε∞ and the Born charges are from our DFT code, by perturbation theory on a 3×3×3 mesh, and the ions' part of κ from its r²SCAN+rVV10 forces at one k-point. For the charges and the ions' part, our DFT code first relaxed each cell's atoms and volume again, in r²SCAN+rVV10. ε∞, the other values and any relaxed structure shown are of the cells as VASP had relaxed them. The spectrum is VASP's, of independent electrons on a 2×2×2 mesh, with the empty bands raised by HSE06's shift. Tauc's line is fitted where α is 30,000 to 200,000 per cm, and no gap is given where it ends well below the cells' lowest transitions. The index is at 633 nm, from our DFT code's ε∞, with that spectrum's dispersion.", "check_against_measurements": {"summary": "Against measurements on dense films and bulk glasses of oxides and oxynitrides, this method's mean error, and its root-mean-square error in a change, were: density 1% low and 5% (45 cases); Young's modulus 18% low and 21% (29 cases); index 1% high and 3% (34 cases); dielectric constant κ 3% low and 37% (76 cases); Tauc gap 13% low and 23% (31 cases, and 1 with no value). Over amorphous materials of all sorts, they were 1% high and 2% for 50 bond lengths, and 1% high and 13% for 53 coordination numbers. No formation energy or thermal conductivity was compared. Those cases had ε∞, the Born charges and the forces from VASP, so the index and κ with our DFT code's haven't been compared with measurements.", "properties": {"density": {"bar": "met", "least_change_taken_as_resolved": "12%"}, "Young's modulus": {"bar": "missed, with an error in a change of 21% (23% among films), against a bar of 11% and 64% for predicting no change", "least_change_taken_as_resolved": "26%"}, "refractive index": {"bar": "missed, with an error in a change of 4.1% among films, against a bar of 3.5% and 19% for predicting no change", "least_change_taken_as_resolved": "7%"}, "dielectric constant κ": {"bar": "missed, with an error in a change of 37% (45% among films), against a bar of 15% and 90% for predicting no change", "least_change_taken_as_resolved": "57%"}, "Tauc gap": {"bar": "missed, with an error in a change of 23%, against a bar of 9% and 39% for predicting no change", "least_change_taken_as_resolved": "26%"}, "mean bond length": {"bar": "missed, with an error in a change of 2.7% among films, against a bar of 2% and 22% for predicting no change", "least_change_taken_as_resolved": "4%"}, "mean coordination number": {"bar": "missed, with an error in a change of 13% (15% among films), against a bar of 10% and 69% for predicting no change", "least_change_taken_as_resolved": "17%"}}}, "atoms_in_the_cell": {"Al": 2, "Bi": 6, "O": 68, "Ta": 20, "W": 2}, "density_g_per_cm3": 7.374, "youngs_modulus_gpa": 55.97, "mean_coordination": 5.6, "mean_bond_length_angstrom": 2.026, "formation_energy_ev_per_atom": -2.702, "static_dielectric_constant": 18.086, "refractive_index": 2.118, "tauc_gap_ev": 3.955, "bulk_modulus_gpa": 52.222, "shear_modulus_gpa": 21.179, "electronic_dielectric_constant": 4.282, "hse06_gap_between_levels_at_gamma_ev": 4.009, "failures": [], "structure_from_the_learned_potential": {"cubic_cell_side_angstrom": 11.37, "positions_angstrom": {"Al": [[1.836, 8.919, 1.877], [7.806, 5.953, 6.973]], "Bi": [[10.282, 2.035, 10.73], [4.61, 9.99, 8.568], [8.266, 6.883, 10.655], [3.7, 8.357, 4.787], [1.714, 7.022, 7.56], [1.657, 5.491, 2.824]], "O": [[10.435, 1.223, 1.322], [4.196, 11.143, 5.048], [7.653, 0.747, 9.063], [6.142, 9.254, 7.162], [4.58, 5.136, 7.701], [10.915, 3.529, 9.03], [0.834, 5.158, 7.038], [5.885, 7.663, 0.149], [5.457, 0.765, 7.61], [5.397, 2.913, 1.58], [6.418, 9.471, 2.154], [8.055, 9.419, 11.351], [9.242, 6.358, 1.109], [10.063, 0.854, 4.344], [3.04, 10.04, 2.759], [6.53, 5.268, 1.968], [4.273, 9.463, 11.225], [2.681, 9.276, 6.927], [10.64, 6.847, 3.451], [2.859, 0.949, 6.998], [9.542, 9.185, 4.679], [7.631, 7.47, 3.385], [1.729, 10.391, 0.559], [7.03, 6.029, 8.556], [3.615, 1.806, 3.862], [8.76, 9.396, 8.339], [6.38, 9.917, 9.785], [9.982, 11.364, 10.191], [6.513, 5.446, 5.825], [4.997, 6.651, 4.227], [1.157, 0.912, 2.937], [5.044, 3.109, 10.081], [5.879, 0.017, 0.549], [7.101, 2.114, 0.008], [1.466, 10.799, 5.189], [5.524, 4.152, 4.02], [3.351, 1.307, 0.815], [7.314, 4.769, 10.707], [3.879, 8.001, 9.146], [0.476, 8.058, 0.984], [1.992, 6.626, 10.389], [9.093, 2.348, 7.11], [1.82, 7.989, 3.693], [3.137, 4.594, 4.279], [11.304, 4.293, 3.373], [8.926, 3.672, 1.575], [0.166, 5.158, 0.997], [3.229, 6.613, 6.061], [11.204, 11.183, 7.233], [2.875, 4.057, 1.759], [4.193, 3.218, 6.148], [1.935, 10.819, 9.179], [6.463, 1.803, 5.63], [9.062, 10.498, 2.407], [3.037, 7.667, 1.244], [10.356, 6.85, 9.922], [0.263, 9.759, 2.894], [8.18, 7.559, 6.366], [0.384, 7.917, 6.053], [7.042, 9.981, 4.815], [8.469, 11.363, 6.575], [9.284, 5.05, 6.994], [0.007, 2.449, 6.233], [6.732, 3.328, 8.099], [4.035, 0.598, 10.0], [1.052, 1.543, 10.68], [8.516, 5.029, 3.864], [4.654, 5.672, 10.474]], "Ta": [[4.075, 3.39, 2.983], [11.255, 8.336, 4.33], [4.514, 5.062, 5.729], [8.384, 10.514, 9.752], [5.101, 1.663, 11.291], [6.752, 5.823, 3.749], [7.248, 1.707, 7.42], [0.317, 6.645, 11.223], [1.752, 10.88, 7.226], [4.627, 1.364, 6.01], [10.786, 3.99, 7.288], [9.875, 5.163, 2.533], [3.887, 7.373, 10.922], [2.58, 0.08, 3.833], [7.839, 9.355, 6.55], [5.688, 4.75, 9.159], [10.727, 0.133, 2.721], [10.144, 0.986, 6.211], [7.201, 3.759, 0.892], [7.93, 9.339, 3.357]], "W": [[6.065, 9.533, 0.33], [2.321, 0.321, 10.887]]}}, "structure_relaxed_by_dft": {"cubic_cell_side_angstrom": 11.285, "positions_angstrom": {"Al": [[1.759, 8.894, 1.871], [7.796, 5.906, 6.923]], "Bi": [[10.13, 2.007, 10.577], [4.539, 9.887, 8.516], [8.152, 6.832, 10.51], [3.725, 8.384, 4.784], [1.734, 7.009, 7.577], [1.723, 5.547, 2.76]], "O": [[10.365, 1.32, 1.287], [4.11, 11.021, 5.043], [7.621, 0.699, 9.018], [6.073, 9.126, 7.082], [4.556, 5.127, 7.661], [10.896, 3.535, 9.011], [0.916, 5.101, 6.993], [5.748, 7.55, 0.182], [5.409, 0.757, 7.571], [5.4, 2.841, 1.602], [6.285, 9.374, 2.151], [7.974, 9.268, 0.025], [9.422, 6.294, 0.96], [9.943, 0.905, 4.273], [3.01, 9.988, 2.726], [6.524, 5.252, 1.93], [4.162, 9.372, 11.06], [2.676, 9.205, 6.839], [10.558, 6.825, 3.445], [2.796, 0.975, 6.964], [9.449, 9.205, 4.654], [7.679, 7.418, 3.265], [1.634, 10.32, 0.573], [7.021, 6.017, 8.51], [3.617, 1.79, 3.876], [8.697, 9.284, 8.257], [6.337, 9.752, 9.705], [9.95, 11.185, 10.156], [6.511, 5.38, 5.798], [5.035, 6.636, 4.23], [1.131, 1.004, 2.92], [5.017, 3.086, 10.031], [5.826, 11.256, 0.531], [7.086, 2.051, 0.006], [1.378, 10.721, 5.147], [5.539, 4.13, 3.979], [3.306, 1.26, 0.843], [7.27, 4.704, 10.62], [3.753, 7.864, 9.025], [0.414, 8.0, 0.991], [1.849, 6.573, 10.353], [9.058, 2.325, 7.097], [1.793, 7.963, 3.708], [3.141, 4.594, 4.25], [0.003, 4.283, 3.409], [8.901, 3.646, 1.567], [0.251, 5.051, 1.033], [3.237, 6.613, 6.032], [11.084, 11.086, 7.233], [2.98, 4.128, 1.691], [4.178, 3.217, 6.112], [1.928, 10.667, 9.115], [6.419, 1.769, 5.573], [8.975, 10.468, 2.314], [2.958, 7.613, 1.267], [10.207, 6.832, 9.737], [0.259, 9.735, 2.872], [8.145, 7.484, 6.248], [0.332, 7.92, 6.082], [6.93, 9.882, 4.745], [8.376, 11.281, 6.516], [9.277, 5.023, 6.952], [0.06, 2.405, 6.196], [6.697, 3.305, 8.053], [3.988, 0.611, 9.918], [1.032, 1.545, 10.549], [8.5, 4.964, 3.865], [4.567, 5.604, 10.404]], "Ta": [[4.068, 3.392, 2.976], [11.172, 8.318, 4.346], [4.514, 5.075, 5.698], [8.34, 10.373, 9.7], [5.066, 1.619, 11.23], [6.764, 5.787, 3.719], [7.197, 1.665, 7.366], [0.116, 6.578, 11.185], [1.708, 10.8, 7.167], [4.573, 1.366, 5.959], [10.773, 3.954, 7.247], [9.885, 5.111, 2.535], [3.719, 7.265, 10.821], [2.525, 0.109, 3.791], [7.776, 9.277, 6.46], [5.661, 4.701, 9.113], [10.63, 0.191, 2.666], [10.076, 0.976, 6.15], [7.166, 3.696, 0.905], [7.866, 9.297, 3.28]], "W": [[5.968, 9.39, 0.32], [2.277, 0.31, 10.803]]}}, "run_times": ["r²SCAN response to a field in our DFT code, 8 runs (98 to 100 atoms): 42 to 51 s each on one H100.", "r²SCAN+rVV10 relaxation in our DFT code, 4 runs (98 to 100 atoms): 71 to 258 s each on 8 vCPUs (AMD EPYC, Intel Xeon).", "r²SCAN+rVV10 force constants in our DFT code, along moves proposed by the learned potential PET-MAD-S 1.6, 4 runs (98 to 100 atoms): 147 to 359 s each on 8 vCPUs (AMD EPYC, Intel Xeon)."]}